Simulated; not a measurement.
{"formula": "Sc2HfTi3N6", "space_group": "C2/m", "property": "optical response and colour of a metal", "method": {"name": "r²SCAN", "program": "dft", "known_error": "In our tests on 21 metals, its reflectance near 633 nm missed the measured one by 4 percentage points in the median, but by 19 to 28 in copper, TiN and AuAl₂, and in an earlier test by 38 in VN."}, "notes": ["The spectrum is that of independent particles, without local fields or spin–orbit coupling. The free electrons' damping isn't calculated, but taken as 0.1 eV. The transitions between bands are smeared by 0.1 eV, and their lifetimes, which would smooth peaks and dips, are left out.", "A reflectance is a flat surface's at normal incidence, and the colour is that of its mirror reflection in daylight. They and ε are means over polarisations. The film is free-standing and has that mean ε, and the sunlight is AM1.5G. The sphere is far smaller than the wavelength, and a value for a range is a mean over photon energy. The dip is the lowest clear local minimum from 390 to 750 nm, and its place is only rough.", "The lowest plasmon is taken as the first energy at which ε₁ rises through zero with an ε₂ under 2, or under 5 if that zero is sharp. The strongest peak of energy loss can lie far higher. Over 8 eV ε₁ often grazes zero, so the plasmon can be many eV wide, and another zero could have counted. Its energy hasn't been tested against measurement."], "structure": {"cell": {"a": 5.342, "b": 9.257, "c": 5.35, "beta": 109.44}, "sites": [["Sc", "4g", 0, 0.3333, 0], ["Hf", "2a", 0, 0, 0], ["Ti", "2d", 0, 0.5, 0.5], ["Ti", "4h", 0, 0.1703, 0.5], ["N", "4i", 0.2448, 0, 0.738], ["N", "8j", 0.2471, 0.3337, 0.7396]], "relaxed_in": "r²SCAN", "starting_structure": "a calculated one from the Alexandria database"}, "values": {"unscreened_plasma_energy_of_free_electrons_eV": 5.58, "least_unscreened_plasma_energy_over_polarisations_eV": 5.39, "polarisation_of_plasmon_and_onset": "none, as they are those of the mean ε", "lowest_plasmon_eV": 14.19, "interband_onset_eV": null, "reflectance_percent": {"450 nm": 16, "550 nm": 38, "633 nm": 69, "650 nm": 72}, "permittivity_at_633_nm": {"ε1": -5.0, "ε2": 3.1}, "dip_in_reflectance": {"wavelength_nm": 440, "reflectance_percent": 15}, "interband_ε2": {"0.5 eV": 46, "0.75 eV": 15, "1 eV": 19, "1.25 eV": 7.7, "1.5 eV": 4.7, "2 eV": 2.6, "3 eV": 2.8, "5 eV": 6.2}, "plasmonic_quality_−ε1/ε2_at_633_nm": 1.6, "colour_CIELAB": {"L*": 71, "a*": 19, "b*": 40, "C*": 44}, "sunlight_absorbed_by_an_opaque_piece_percent": 36, "daylight_through_a_10_nm_film_percent": 72, "width_of_hyperbolic_range_eV": 0.0, "absorption_of_a_small_sphere_in_water_um2_per_um3": {"400 to 700 nm": 38, "700 to 1350 nm": 4.9}, "mean_interband_ε2_from_800_to_2500_nm": 15}, "ground_state": {"method": "r²SCAN", "program": "dft", "energy_above_hull_meV_per_atom": 30, "magnetic_order": "none"}, "notes_on_the_results": {"notes": ["The free electrons' plasma energy is 5.58 eV (5.8 at 33° from a, 5.5 at 14° from c and 5.4 along b). The mean ε₁ first rises through zero at 2.43 eV, but with an ε₂ of 2.9 that is too damped to count as a plasmon. With such a loss a zero counts only if its width is under a fifth of its energy, and this one's width is 0.87 eV. The lowest zero that is sharp, or has little loss, is the plasmon at 14.19 eV.", "Up to 8 eV, the mean ε₂ of the transitions between bands has a local peak of 9.2 at 6.0 eV. It is already over 1 at 0.3 eV, the lowest energy that is looked at, so no onset is given. A clear window, in which it stays under 1 just above the plasmon, is looked for only where the plasmon lies under 5 eV.", "At 633 nm, by axis, ε is −5.1 + 2.3i along b, −5.0 + 4.4i at 41° from c and −4.8 + 2.5i at 22° from a. Depending on the polarisation, the reflectance runs from 60 to 74%, a contrast of 14 points.", "Between 0.5 and 5 eV, a small sphere of it in water absorbs with its most prominent peak at 2.08 eV, where its cross-section for each volume is 87 μm² per μm³ and ε is −3.2 + 2.0i for the polarisation that absorbs most. The sphere's plasmon needs ε₁ near −3.5 and a small ε₂.", "From 7.44 eV to 8 eV, the highest that is looked at, ε₁ is negative for one polarisation and positive for another, and that is the widest of several such stretches. But to count as hyperbolic it has to be larger in size than ε₂ in both, and no such range is 0.05 eV wide. Within that stretch it comes nearest at 7.60 eV, where ε is −0.67 + 7.4i along b and 0.85 + 6.6i perpendicular to the ab plane."]}, "run_times": {"this_property": ["r²SCAN single point with independent-particle optics (12 atoms, 8×8×8 k-mesh, 133 bands, k·p interpolation between the k-points): 53 s on 16 vCPUs (AMD EPYC)."]}}